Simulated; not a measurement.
{"formula": "CdGeAs2", "space_group": "I-42d", "property": "relaxed structure and ground state", "method": {"name": "HSEsol", "program": "dft", "in_general": "The crystal is relaxed with density functional theory in a plane-wave PAW code, using HSEsol, a hybrid of PBEsol with a quarter of exact exchange at short range, with spin. DFT starts from a learned potential's guess (PET-MAD or PET-OMat) where that lies near the starting structure, and from the starting structure too where the guess goes far. A few collinear magnetic orders are tried wherever a moment survives, and the relaxation keeps the starting symmetry unless such an order lowers it. All this is at 0 K, for perfectly ordered crystals, without zero-point energy, spin–orbit coupling, a Hubbard U or long-range dispersion forces. Here r²SCAN relaxes each crystal first and searches its magnetic orders. HSEsol then relaxes it again on a coarser k-mesh, and its energy is corrected to the usual mesh by the change that r²SCAN shows between the two. In HSE06, where we tested it, that leaves an error of about 2 meV per atom in an insulator, and up to 20 in a metal. Where both functionals give a crystal no moments and a gap of over 0.15 eV, and r²SCAN shows that the coarser mesh displaces its structure, that is corrected in the same way.", "caveats": ["HSEsol keeps HSE06's screening length, which HSE06's authors chose partly by its agreement with 13 solids' measured band gaps, and this crystal may have been among them."]}, "structure": {"cell": {"a": 5.914, "c": 11.223}, "sites": [["Cd", "4a", 0, 0, 0], ["Ge", "4b", 0, 0, 0.5], ["As", "8d", 0.2782, 0.25, 0.125]], "relaxed_in": "HSEsol", "starting_structure": "a calculated one from the Materials Project", "before_relaxation": {"space_group": "I-42d", "cell": {"a": 5.978, "c": 11.329}, "sites": [["Cd", "4a", 0, 0, 0], ["Ge", "4b", 0, 0, 0.5], ["As", "8d", 0.2788, 0.25, 0.125]]}}, "values": {"volume_Å3_per_atom": 24.53, "density_g_per_cm3": 5.67, "formation_energy_eV_per_atom": -0.136, "band_gap_eV": 0.54, "least_direct_gap_eV": 0.54, "magnetic_order": "none"}, "notes_on_the_results": {"notes": ["Relaxed CdGeAs₂: space group I-42d, 8 atoms in the primitive cell, 24.53 Å³ per atom, 5.67 g/cm³", "Neighbours: Cd has 4 As at 2.62 Å [CdAs₄ tetrahedron, angles 107 to 115°]. Ge has 4 As at 2.42 Å [GeAs₄ tetrahedron]. As has 2 Ge at 2.42 Å and 2 Cd at 2.62 Å.", "Formation energy: −0.136 eV per atom, from hcp Cd (space group P6_3/mmc), Ge (space group Fd-3m) and black As (space group Cmce; HSEsol puts this form 19 meV per atom lower than grey As).", "Magnetism: no moments.", "r²SCAN had relaxed the crystal to 25.26 Å³ per atom.", "Band gap (HSEsol): 0.54 eV, direct, at Γ. On this structure r²SCAN's gap is 0.28 eV, and direct."]}, "run_times": {"this_calculation": ["r²SCAN single point, 7 runs (8 atoms): from 4 s (75 k-points) to 28 s (75 k-points, spin-polarised) on 4 vCPUs, summing to 87 s.", "r²SCAN relaxation (8 atoms, 200 k-points, 4 steps): 80 s on 4 vCPUs (Intel Xeon).", "HSEsol relaxation (8 atoms, 75 k-points, 4 steps): 2.9 min on 16 vCPUs (AMD EPYC).", "r²SCAN single point with band energies, 3 runs (8 atoms, 147 k-points): from 7 s (bands at 3 k-points) to 16 s (bands at 70 k-points) on 4 vCPUs (AMD EPYC), summing to 30 s.", "HSEsol single point (8 atoms, 75 k-points): 21 s on 16 vCPUs (AMD EPYC).", "HSEsol single point with band energies (8 atoms, 75 k-points, bands at 3 k-points): 42 s on 16 vCPUs (AMD EPYC).", "Together these used 76 vCPU-minutes."]}}